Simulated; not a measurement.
{"material": "amorphous Ge₁₁Se₈₁Te₈", "nominal_atomic_percent": {"Ge": 11.0, "Se": 81.0, "Te": 8.0}, "how_its_cells_were_made": "A learned potential (a NEP) cooled 6 melts of about 100 atoms (starting temperature 1200 K) at 0.7 K/ps, under 0.3 GPa, and another, PET-MAD, annealed them. VASP, in r²SCAN+rVV10 without spin, then relaxed each glass's atoms and volume at 0 K. The melts were cooled under a load, which was chosen to bring six trial glasses near their measured densities. So fast a quench leaves more disorder than a real glass has, and the composition may really crystallise or unmix.", "cells": 6, "density": {"method": "The volume that VASP's r²SCAN+rVV10 gave after the learned potential's quench.", "known_error": "It was about 4% under the measured density in 32 chalcogenide glasses and films.", "g_per_cm3": 4.4}, "thermal_conductivity": {"method": "Calculated by the harmonic theory of Allen and Feldman, in r²SCAN+rVV10 without spin, by our plane-wave PAW DFT code. That relaxed each cell's atoms again at its volume, to 0.003 eV/Å, and found its force constants by perturbation theory, at 300 eV and Γ. They were interpolated to 4×4×4 wavevectors, with the long-ranged forces of the Born charges. A mode's diffusivity sums its couplings to the others by the heat flux, and we gave that sum's delta function a Gaussian's standard deviation of 0.34 to 0.35 meV, which is four spacings of the lower half of the modes. The modes have Bose–Einstein statistics, and the structure is frozen at every temperature. Anharmonicity, the long free paths of sound waves, any electrons' heat and a film's interfaces are left out.", "known_error": "It usually reads low, and it failed its check on changes. For about 35 chalcogenide glasses and films at room temperature, it gave a median of about 0.75 of the measured value, and 0.6 to 1.15 for eight in ten. Most bulk selenides read about 0.7, as did Ge₂Sb₂Te₅, the best-measured film, while one laboratory's films and two Te-rich glasses mostly read high. It followed the changes among bulk Ge–Ga–Se glasses, but among like tellurides it did worse than assuming none. Other temperatures are unchecked, and many such glasses soften or crystallise below 600 K.", "numerical_tests": "In tests on about ten chalcogenide cells, another k-point moved the value at 300 K by up to 4%, and the recommended 500 eV by about 1% at most. Leaving out the Born charges' forces lowered it by 2 to 6%. VASP's force constants, with our own sum, gave 7% more in one cell. Twice the atoms moved GeSe₂'s by −1 ± 3%.", "at_300_k_w_per_m_k": 0.131, "its_standard_error_over_the_cells": 0.001, "by_cell_at_300_k_w_per_m_k": {"1": 0.132, "2": 0.135, "3": 0.136, "4": 0.127, "5": 0.129, "6": 0.129}, "thermal_diffusivity_at_300_k_mm2_per_s": 0.103, "by_temperature_w_per_m_k": {"100 K": 0.122, "150 K": 0.127, "200 K": 0.13, "250 K": 0.131, "300 K": 0.131, "400 K": 0.132, "500 K": 0.132, "600 K": 0.133}}, "minimum_thermal_conductivity": {"method": "Cahill and Pohl's formula, for comparison, with the speeds of sound from Voigt's averages of VASP's r²SCAN+rVV10 elastic constants. For those a learned potential proposed how the ions follow a strain.", "known_error": "It reads high. For about 35 chalcogenides, the value at 300 K was a median 1.3 times the measured one, and 1.1 to 2.1 for eight in ten. Such cells' Young's moduli average about 14% under the measured ones, so the speeds are probably a little low.", "longitudinal_and_transverse_speeds_km_per_s": [2.04, 1.08], "at_300_k_w_per_m_k": 0.23, "at_high_temperature_w_per_m_k": 0.24}, "thermodynamics": {"method": "Our harmonic sums over the same r²SCAN+rVV10 modes of our DFT code, at constant volume.", "known_error": "They weren't checked against measurements. They leave out anharmonicity, expansion, the glass transition and the configurational entropy.", "heat_capacity_j_per_g_k": {"100 K": 0.218, "150 K": 0.255, "200 K": 0.274, "250 K": 0.284, "300 K": 0.289, "400 K": 0.295, "500 K": 0.298, "600 K": 0.3}, "vibrational_entropy_at_300_k_j_per_k_and_mole_of_atoms": 43.8, "zero_point_energy_mev_per_atom": 24.9}, "vibrations": {"method": "Our sums over the same harmonic r²SCAN+rVV10 modes and Allen–Feldman diffusivities of our DFT code, with the cells pooled. A participation ratio is 1 where all atoms share a mode's energy equally.", "known_error": "They weren't checked against measurements. In four cells of various glasses, VASP's wavenumbers agreed within about 5 cm⁻¹ (root mean square). So small a cell describes the lowest band poorly, and overstates a localised mode's participation ratio.", "columns": ["per cent of the modes", "their mean diffusivity in mm²/s", "per cent of the conductivity at 300 K", "their mean participation ratio at Γ", "per cent of the infrared intensity at Γ, by the Born charges of every cell"], "by_wavenumber_per_cm": {"0 to 20": [3.8, 0.381, 14.9, 0.4, 0.3], "20 to 40": [11.2, 0.247, 28.0, 0.48, 1.3], "40 to 60": [11.9, 0.178, 21.5, 0.47, 2.3], "60 to 80": [11.0, 0.13, 14.4, 0.43, 3.3], "80 to 100": [9.7, 0.094, 9.1, 0.41, 4.4], "100 to 120": [9.2, 0.065, 5.9, 0.33, 4.4], "120 to 140": [5.6, 0.034, 1.8, 0.21, 2.6], "140 to 160": [0.8, 0.006, 0.1, 0.08, 0.9], "160 to 180": [1.0, 0.011, 0.1, 0.06, 3.4], "180 to 200": [4.6, 0.01, 0.4, 0.08, 6.9], "200 to 220": [4.3, 0.012, 0.5, 0.09, 7.7], "220 to 240": [5.8, 0.01, 0.6, 0.09, 10.2], "240 to 260": [8.2, 0.02, 1.5, 0.13, 22.1], "260 to 280": [7.5, 0.013, 0.9, 0.1, 14.4], "280 to 300": [4.0, 0.01, 0.4, 0.06, 11.5], "300 to 320": [1.1, 0.006, 0.1, 0.06, 4.1], "320 to 340": [0.1, 0.0, 0.0, 0.04, 0.1]}}, "dielectric_response": {"method": "Perturbation theory in r²SCAN+rVV10 by our DFT code, on one shifted k-point, with the ions' part from the harmonic modes at Γ. One soft mode can dominate that part in a cell, so these are medians over every cell.", "known_error": "These weren't checked against measurements, and defect levels in a quenched cell's gap can inflate them. In 99 chalcogenide cells the electronic constant was a median 6% above that of a method in VASP, and the static one 9%. In cells 1 and 3, the program warned that the k-points may be too few for this response.", "electronic_dielectric_constant": 7.92, "static_dielectric_constant": 11.0, "mean_born_charges_e": {"Ge": 2.39, "Se": -0.39, "Te": 0.7}}, "run_times": ["r²SCAN+rVV10 relaxation, perturbation theory with a field and Allen–Feldman sums in our DFT code, 6 runs (100 atoms): 1,116 to 1,354 s each on 16 vCPUs (AMD EPYC)."]}